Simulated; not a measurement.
{"formula": "Ni2AsTe", "space_group": "P-6m2", "property": "optical response and colour of a metal", "method": {"name": "r²SCAN", "program": "dft", "known_error": "In our tests on 21 metals, its reflectance near 633 nm missed the measured one by 4 percentage points in the median, but by 19 to 28 in copper, TiN and AuAl₂, and in an earlier test by 38 in VN."}, "notes": ["The spectrum is that of independent particles, without local fields or spin–orbit coupling. The free electrons' damping isn't calculated, but taken as 0.1 eV. The transitions between bands are smeared by 0.1 eV, and their lifetimes, which would smooth peaks and dips, are left out.", "A reflectance is a flat surface's at normal incidence, and the colour is that of its mirror reflection in daylight. They and ε are means over polarisations. The film is free-standing and has that mean ε, and the sunlight is AM1.5G. The sphere is far smaller than the wavelength, and a value for a range is a mean over photon energy. The dip is the lowest clear local minimum from 390 to 750 nm, and its place is only rough.", "The lowest plasmon is taken as the first energy at which ε₁ rises through zero with an ε₂ under 2, or under 5 if that zero is sharp. The strongest peak of energy loss can lie far higher. Over 8 eV ε₁ often grazes zero, so the plasmon can be many eV wide, and another zero could have counted. Its energy hasn't been tested against measurement."], "values": {"unscreened_plasma_energy_of_free_electrons_eV": 5.72, "least_unscreened_plasma_energy_over_polarisations_eV": 5.61, "polarisation_of_plasmon_and_onset": "none, as they are those of the mean ε", "lowest_plasmon_eV": 19.77, "interband_onset_eV": null, "reflectance_percent": {"450 nm": 46, "550 nm": 65, "633 nm": 68, "650 nm": 69}, "permittivity_at_633_nm": {"ε1": -10, "ε2": 14}, "dip_in_reflectance": {"wavelength_nm": 410, "reflectance_percent": 33}, "interband_ε2": {"0.5 eV": 129, "0.75 eV": 60, "1 eV": 37, "1.25 eV": 28, "1.5 eV": 21, "2 eV": 14, "3 eV": 6.8, "5 eV": 8.4}, "plasmonic_quality_−ε1/ε2_at_633_nm": 0.73, "colour_CIELAB": {"L*": 84, "a*": -4, "b*": 17, "C*": 17}, "sunlight_absorbed_by_an_opaque_piece_percent": 31, "daylight_through_a_10_nm_film_percent": 31, "width_of_hyperbolic_range_eV": 0.0, "absorption_of_a_small_sphere_in_water_um2_per_um3": {"400 to 700 nm": 24, "700 to 1350 nm": 3.8}, "mean_interband_ε2_from_800_to_2500_nm": 49}, "structure": {"cell": {"a": 3.803, "c": 5.169}, "sites": [["Ni", "2g", 0, 0, 0.2353], ["As", "1c", "1/3", "2/3", 0], ["Te", "1f", "2/3", "1/3", 0.5]], "relaxed_in": "r²SCAN", "starting_structure": "a calculated one from the Alexandria database"}, "ground_state": {"method": "r²SCAN", "program": "dft", "energy_above_hull_meV_per_atom": 87, "magnetic_order": "none"}, "notes_on_the_results": {"notes": ["The free electrons' plasma energy is 5.72 eV (5.6 across c and 5.9 along c). The mean ε₁ first rises through zero at 2.97 eV, but with an ε₂ of 6.9 that is too damped to count as a plasmon. The lowest zero that is sharp, or has little loss, is the plasmon at 19.77 eV. By axis, the lowest plasmons are: 6.94 eV (a zero at 3.02 eV is too damped) across c and none under 8 eV (a zero at 2.80 eV is too damped) along c.", "Up to 8 eV, the mean ε₂ of the transitions between bands has a local peak of 14 at 3.9 eV. It is already over 1 at 0.3 eV, the lowest energy that is looked at, so no onset is given. A clear window, in which it stays under 1 just above the plasmon, is looked for only where the plasmon lies under 5 eV.", "At 633 nm, by axis, ε is −8.0 + 17i across c and −15 + 7.9i along c. Depending on the polarisation, it reflects 62% across c and 80% along c, a contrast of 18 points.", "Between 0.5 and 5 eV, a small sphere of it in water absorbs with its most prominent peak at 2.59 eV, where its cross-section for each volume is 37 μm² per μm³ and ε is −2.7 + 4.5i for the polarisation that absorbs most. By 5 eV that cross-section has risen further, to 65. The sphere's plasmon needs ε₁ near −3.5 and a small ε₂.", "From 7.32 eV to 8 eV, the highest that is looked at, ε₁ is negative for one polarisation and positive for another, and that is the widest of several such stretches. But to count as hyperbolic it has to be larger in size than ε₂ in both, and no such range is 0.05 eV wide. Within that stretch it comes nearest at 7.81 eV, where ε is 0.78 + 5.9i across c and −0.75 + 5.8i along c."]}, "run_times": {"this_property": ["r²SCAN single point with independent-particle optics (4 atoms, 1,296 k-points, 66 bands, k·p interpolation between the k-points): 47 s on 4 vCPUs (AMD EPYC)."]}}